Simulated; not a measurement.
{"formula": "Ra3EuTa2O9", "space_group": "P-3m1", "property": "band gap", "method": {"name": "HSE06, without phonons or spin–orbit coupling", "program": "our DFT code", "known_error": "In our tests on three rock-salt chalcogenides of divalent europium, HSE06's gap was 1 to 1.5 eV narrower than the measured one, and we have no test on its other compounds."}, "notes": ["With divalent europium this gap depends on the code: VASP's is usually about 0.3 eV narrower than our DFT code's.", "HSE06 with spin–orbit coupling isn't set up here for magnets.", "Spin–orbit coupling, which is left out, may change this gap.", "The remaining notes are on the crystal's structure and ground state.", "Nearly all the compounds of Ra from which the hull is built are copies of like elements' compounds, so a missing competing phase is likelier than usual.", "r²SCAN can make the volume of a compound of divalent Eu 5% too small.", "r²SCAN can choose the wrong magnetic order in a metal."], "caution": "The crystal's structure or ground state is in some doubt; see the notes after the results.", "structure": {"cell": {"a": 6.034, "c": 7.488}, "sites": [["Ra", "1a", 0, 0, 0], ["Ra", "2d", "1/3", "2/3", 0.3278], ["Eu", "1b", 0, 0, 0.5], ["Ta", "2d", "1/3", "2/3", 0.8368], ["O", "3e", 0.5, 0, 0], ["O", "6i", 0.1803, 0.8197, 0.6934]], "relaxed_in": "r²SCAN", "starting_structure": "a guess, made by putting other elements into another crystal's structure, with its cell estimated from like compounds, by learned potentials and a fit to DFT's volumes"}, "values": {"band_gap_eV": 1.02, "gap_type": "direct", "valence_top_at": "Γ", "conduction_bottom_at": "Γ", "least_direct_gap_eV": 1.02, "band_gap_with_spin_orbit_eV": null}, "ground_state": {"method": "r²SCAN", "program": "our DFT code", "energy_above_hull_meV_per_atom": 0, "band_gap_eV": 0.0, "band_gap_with_spin_orbit_eV": 0.0, "magnetic_order": "ferromagnetic", "kind_of_order_is_decided_in_this_method": false}, "notes_on_the_results": {"notes": ["Both edges belong to the majority spin.", "The valence bands are as high at L, to within 0.01 eV.", "The structure was relaxed as a metal's, since r²SCAN leaves it no gap.", "The remaining notes are on the crystal's structure and ground state.", "The magnetic order is undecided, since the lowest states are too close to rank with confidence.", "r²SCAN puts europium's filled 4f states too high, which often closes a gap, and then makes its magnetic order unreliable. In that functional the crystal's electrons nearly fill whole bands, so the real one may well be a semiconductor.", "Spin–orbit coupling takes the ground state's density of states at the Fermi level from 0.17 to 0.04 per eV per atom."]}, "run_times": {"this_property": ["Our DFT code, HSE06 single point with band energies (15 atoms, 72 k-points, bands at 2 k-points, spin-polarised): 87 s on 32 vCPUs (Intel Xeon)."]}}